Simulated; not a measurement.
{"step": "CH2CHCCH* → CH2CHCC* + H*", "face": "Ti₅Si₃(0001)", "about": "Part of a network of reactions for the thermal atomic layer deposition of Ti5Si3 on itself. The slab was cut from the crystal at rev-vdW-DF2's lattice (a = 7.444, c = 5.105 Å), and is 7.7 Å thick, with its lowest 53% of atoms held and Si and Ti outermost. In rev-vdW-DF2 it had the lowest surface energy of 13 endings of 3 low-index faces that aren't polar, each in its smallest cell, at chemical potentials midway between those of the film's equilibria with its two neighbouring solids. It's a magnet in rev-vdW-DF2, with up to 0.3 μB on an atom, and the learned potentials that proposed its structures take no spin. In rev-vdW-DF2's tests of this slab with Cl, CO and an adatom, a finer k-mesh than the energies' moved an energy of adsorption by up to 0.005 eV (0.2%), and more held layers by 0.08 eV (3.8%), where the percentages are of those energies' mean size. The moments lie in the slab's held underside, and the calculated crystal has none. They vary by a few μB a cell with the method and the k-mesh, at little cost in energy. r²SCAN+rVV10 would make the clean slab a stronger magnet, and 10 meV an atom lower than without spin, but that state isn't used.", "method": "Plane-wave PAW DFT in our DFT code. rev-vdW-DF2 made the structures and vibrations, from starts that learned potentials proposed, and r²SCAN+rVV10, optB88-vdW and RPBE are single points on those structures. optB88-vdW is close kin to rev-vdW-DF2, so their agreement shows little, and RPBE has no dispersion, so it binds large fragments too weakly. A star marks what is adsorbed. Each fragment is alone in its cell on a clean face, where a film that grows is crowded and rough. Energies are electronic, with no zero-point energy unless they say so. The slab is Ti54Si36, with its lowest 48 atoms held, in a cell of 1.44 nm² by 25 Å, with a dipole correction. Its k-mesh is 2×2 shifted for structures and 3×3 shifted for energies, which are extrapolated from a Gaussian smearing of 0.2 eV. Each energy had a search for lower electronic states. rev-vdW-DF2's also tested for a magnet, and the other methods have spin only where it found one. Wavenumbers are with the slab held still, so by the reduced mass the stretch of a bond to one of its atoms is too low, by up to about half where that atom is much the lighter. Reactants and products are each at their lowest found, and apart, from runs that aren't among those timed here. Free molecules and solids were relaxed in rev-vdW-DF2 too, in cells and meshes of their own, and each method has one cutoff for them and the slab. Atoms count as bonded within 1.22 times the sum of their covalent radii plus 0.1 Å, and hollows of different stacking aren't told apart.", "search": "The learned potential PET-MAD began 18 scans and 40 guesses with the bonds half made, and refined the lowest, which it also tried at 24 other places. Another learned potential climbed from 32 copies of the lowest tops. DFT tried 3 of the lowest paths, and a lower one may exist. Moves between sites and conformers are taken to be faster than the step. One calculator jumped between all these structures, which is the likely cause of any warning on its trajectory's energy.", "known_errors": ["Against 15 barriers of small molecules on Ru, Rh, Ir and NiAl, derived from measurements (three are those of functionals that match molecular beams, one of them RPBE), the mean absolute error was 0.41 eV (46% of the mean size) in rev-vdW-DF2, 0.50 (55%) in r²SCAN+rVV10, 0.35 (39%) in optB88-vdW and 0.16 (18%) in RPBE. On average rev-vdW-DF2 put the 7 from the gas 0.56 eV (77%) too low, the 5 splittings on the surface 0.29 eV (31%) too low and the 3 recombinations 0.28 eV (22%) too high. In rev-vdW-DF2, 29 differences between them of over 0.2 eV (0.87 on average) were 58% off, and 86% had the right sign. So rev-vdW-DF2 missed our pass mark (0.2 eV and 25%, with differences under 50% off and 85% right in sign). RPBE met it. Trends between faces are barely tested. No measured case had a halogen, a precursor or a large ligand, or was on Mo or a silicide.", "A random 162 steps were searched again on PET-MAD alone, about three times as hard and from another seed. In rev-vdW-DF2 its top was over 0.1 eV lower (about 14% of a typical barrier) in 24, and that much higher in 11. Only 10 of the lower ones were converged saddles that lead to the products, and those were at most 0.5 eV lower.", "As a test of the program alone, VASP made r²SCAN+rVV10 single points on the same structures for 1099 steps of smaller fragments without spin. Its barriers differed from our DFT code's by a mean 0.004 eV (0.6% of their mean size), and by at most 0.03."], "outcome": "The top is a saddle that was converged on DFT's forces, with a negative curvature along its mode. DFT relaxations from its two sides gave the structures before and after it. Those could stop at 0.05 eV/Å, so either may be a shelf and no true minimum.", "top_above_the_reactants_eV": {"rev-vdW-DF2": 1.41, "r²SCAN+rVV10": 1.47, "optB88-vdW": 1.46, "RPBE": 1.51, "range": "0.10 eV, 7% of their mean size (0.06 eV without RPBE)"}, "top_above_the_free_molecule_eV": {"rev-vdW-DF2": -3.28, "r²SCAN+rVV10": -3.48, "optB88-vdW": -3.08, "RPBE": -1.9, "range": "1.58 eV, 54% of their mean size (0.40 eV without RPBE)", "signs": "agree"}, "reaction_energy_eV": {"rev-vdW-DF2": -0.42, "r²SCAN+rVV10": -0.48, "optB88-vdW": -0.42, "RPBE": -0.29, "range": "0.19 eV, 47% of their mean size (0.06 eV without RPBE)", "signs": "agree"}, "rates": {"about": "By transition-state theory, at kT/h over the highest in free energy of the top and the two sides, with no tunnelling, diffusion or count of equivalent paths. Where two fragments meet, a constant is per site, and is to be multiplied by both coverages. The adsorbate's atoms vibrate harmonically on a rigid slab, with imaginary modes and those under 50 cm⁻¹ raised to that, which understates the entropy of what is loosely bound.", "°C": [200, 300, 400], "forward": {"rev-vdW-DF2_zero_point_change_to_the_top_eV": -0.16, "rev-vdW-DF2_prefactor_over_the_top_at_300_°C_per_s": "1.1e+13", "log10_rate_constant_per_s": {"rev-vdW-DF2": [-0.4, 2.0, 3.7], "r²SCAN+rVV10": [-1.0, 1.5, 3.3], "optB88-vdW": [-0.9, 1.6, 3.4], "RPBE": [-1.5, 1.1, 2.9], "range": [1.1, 0.9, 0.8], "range_without_RPBE": [0.6, 0.5, 0.4]}}, "backward": {"rev-vdW-DF2_zero_point_change_to_the_top_eV": -0.05, "rev-vdW-DF2_prefactor_over_the_top_at_300_°C_per_s": "1.3e+13", "log10_rate_constant_per_s": {"rev-vdW-DF2": [-5.9, -2.5, -0.2], "r²SCAN+rVV10": [-7.1, -3.5, -1.0], "optB88-vdW": [-6.4, -2.9, -0.5], "RPBE": [-5.6, -2.3, 0.1], "range": [1.5, 1.2, 1.1], "range_without_RPBE": [1.2, 1.0, 0.8]}}, "from_the_gas": {"about": "Of an ideal gas that is trapped at every collision, and then either leaves or takes this step, on 15 sites a nm².", "collisions_per_site_and_s_at_10_Pa": [11000.0, 10000.0, 9400.0], "log10_chance_per_collision": {"rev-vdW-DF2": [0.0, 0.0, 0.0], "r²SCAN+rVV10": [0.0, 0.0, 0.0], "optB88-vdW": [0.0, 0.0, 0.0], "RPBE": [0.0, 0.0, 0.0], "range": [0.0, 0.0, 0.0], "range_without_RPBE": [0.0, 0.0, 0.0]}}}, "in_rev-vdW-DF2": {"apart": {"CH2CHCCH*": "C to 1 Si and 2 Ti; C to 3 Ti; C to 1 Ti (×2)", "CH2CHCC*": "C to 1 Si and 2 Ti; C to 3 Ti; C to 1 Ti (×2)", "H*": "H to 3 Ti"}, "along_the_path": {"before": {"eV_against_the_top_on_the_structures_mesh": -1.04, "parting_C1–H2_Å": 1.12, "bonded": "C to 3 Ti; C to 1 Si and 2 Ti; C to 1 Ti (×2)"}, "top": {"eV_against_the_top_on_the_structures_mesh": 0.0, "parting_C1–H2_Å": 1.56, "bonded": "C to 3 Ti; H to 1 Si and 2 Ti; C to 1 Si and 2 Ti; C to 1 Ti (×2)"}, "after": {"eV_against_the_top_on_the_structures_mesh": -0.15, "parting_C1–H2_Å": 2.48, "bonded": "C to 3 Ti; H to 1 Si and 1 Ti; C to 1 Si and 2 Ti; C to 1 Ti (×2)"}}, "at_the_top": {"bonds_to_the_slab_Å": {"C1–Ti(s)": [1.98, 2.15, 2.37], "H2–Si(s)": [1.81], "H2–Ti(s)": [1.88, 2.05], "C3–Ti(s)": [2.19, 2.26], "C3–Si(s)": [2.38], "C4–Ti(s)": [2.45], "C6–Ti(s)": [2.47]}, "own_bonds_Å": {"C1–C3": 1.37, "C3–C4": 1.43, "C4–H5": 1.09, "C4–C6": 1.39, "C6–H7": 1.09, "C6–H8": 1.09}, "bader_charge_e": -1.83, "bader_charges_e": {"C1": -0.85, "H2": -0.31, "C3": -0.55, "C4": -0.05, "H5": 0.04, "C6": -0.2, "H7": 0.04, "H8": 0.04}, "work_function_eV": {"clean": 4.54, "with_it": 4.48}, "d_band_centre_of_the_bonded_atoms_when_clean_eV": 0.95, "moment_of_the_cell_μB": {"clean": 2.07, "with_it": 1.87}, "largest_move_of_a_slab_atom_Å": 0.25, "wavenumbers_cm-1": "680i 136 160 205 252 348 405 475 500 648 656 777 803 918 937 1068 1221 1306 1355 1421 1478 3035 3038 3132", "structure_Å": "C1 0.00 0.00 1.04; H2 -0.11 1.55 0.88; C3 -1.16 -0.61 1.43; C4 -2.25 -0.08 2.20; H5 -3.11 -0.72 2.42; C6 -2.35 1.29 2.44; H7 -1.46 1.92 2.44; H8 -3.24 1.71 2.89; Ti(s) -0.22 -1.76 -0.18; Ti(s) -1.90 1.00 0.03; Ti(s) 1.32 0.88 -0.15; Si(s) -0.19 3.02 -0.18; Si(s) -2.73 -1.45 -0.14"}}, "notes": ["No barrier was sought between the gas and its adsorbed state."], "doubts": ["Some of these results are doubtful; see the notes after them."], "notes_on_the_results": {"doubts": ["CH2CHCCH* has no spin in r²SCAN+rVV10, which would make the slab a stronger magnet. Its energy includes rev-vdW-DF2's change with spin less the clean slab's, of -0.02 eV.", "CH2CHCCH* had the program's warning on its electronic state: unconfirmed state.", "CH2CHCC* has no spin in r²SCAN+rVV10, which would make the slab a stronger magnet. Its energy includes rev-vdW-DF2's change with spin less the clean slab's, of -0.01 eV.", "CH2CHCC* had the program's warning on its electronic state: unconfirmed state.", "H* has no spin in r²SCAN+rVV10, which would make the slab a stronger magnet. Its energy includes rev-vdW-DF2's change with spin less the clean slab's, of -0.03 eV.", "H* had the program's warning on its electronic state: changed order, unconfirmed state.", "The top has no spin in r²SCAN+rVV10, which would make the slab a stronger magnet. Its energy includes rev-vdW-DF2's change with spin less the clean slab's, of -0.01 eV.", "The top had the program's warning on its electronic state: unconfirmed state."]}, "run_times": ["a search for a fragment's poses with the learned potential PET-MAD (98 atoms): 581 s on 16 vCPUs (Intel Xeon).", "a search for a step's saddles with the learned potential PET-MAD (98 atoms): 908 s on 16 vCPUs (AMD EPYC).", "rev-vdW-DF2 search for a saddle and its ends in our DFT code, with the learned potential PET-MAD choosing the steps, 2 runs (98 atoms): 1,077 to 3,561 s each on 16 vCPUs (AMD EPYC).", "rev-vdW-DF2 relaxation of a slab in our DFT code (90 atoms): 360 s on 16 vCPUs (AMD EPYC).", "rev-vdW-DF2 single point on a slab in our DFT code, with a search for lower electronic states, 5 runs (90 to 98 atoms): 38 to 9,352 s each on 16 vCPUs (AMD EPYC, Intel Xeon).", "r²SCAN+rVV10 single point on a slab in our DFT code, with a search for lower electronic states, 2 runs (90 to 98 atoms): 334 to 777 s each on 16 vCPUs (Intel Xeon).", "optB88-vdW single point on a slab in our DFT code, with a search for lower electronic states, 2 runs (90 to 98 atoms): 889 to 1,748 s each on 16 vCPUs (AMD EPYC).", "RPBE single point on a slab in our DFT code, with a search for lower electronic states, 2 runs (90 to 98 atoms): 1,175 to 1,313 s each on 16 vCPUs (AMD EPYC).", "searches for saddles and their ends with a learned potential, and not DFT (98 atoms): 13 s on one shared H100.", "rev-vdW-DF2 force constants of an adsorbate by finite differences in our DFT code, 2 runs (98 atoms): 2,314 to 2,582 s each on 16 vCPUs (Intel Xeon)."]}